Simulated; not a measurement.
{"formula": "Co2Ni9Zn", "space_group": "P4/mmm", "property": "magnetic ground state among collinear orders", "method": {"name": "r²SCAN", "program": "dft", "known_error": "On metals of V to Ni other than oxides and halides in our tests, it told rightly whether a magnet has a net moment or is an antiferromagnet in 82 of 96, made strong magnets' net moments 14% too large on average, and gave moments to 13 of 22 that have no magnetic order. Its competing phases and elements may have used any of our builds. Put on one zero, their energies agreed within 0.13 meV per atom in nine of ten, but about one magnetic run in fifty ended in another state."}, "notes": ["The moments are spins alone, and a site's is that within a sphere whose radius is about 0.4 of its atom's shortest bond.", "A label such as Ni1 counts that element's sites, in the structure's order.", "Moments that are too large can reverse the polarisation's sign, as they do in iron.", "r²SCAN puts the magnetic metals Cr, Fe and Co too low in energy beside many of their compounds, so one that has been made can seem unstable, most of all where that element is among its competing phases.", "In our tests r²SCAN made most magnetic metals' net moments too large, a few by over half. A weak moment can be several times too large, and even a large one may not be real."], "caution": "Some of these results are doubtful; see the notes after them.", "structure": {"cell": {"a": 3.488, "c": 10.589}, "sites": [["Co", "2g", 0, 0, 0.3319], ["Ni", "1c", 0.5, 0.5, 0], ["Ni", "2e", 0, 0.5, 0.5], ["Ni", "2h", 0.5, 0.5, 0.3355], ["Ni", "4i", 0, 0.5, 0.1708], ["Zn", "1a", 0, 0, 0]], "relaxed_in": "r²SCAN", "starting_structure": "a calculated one from the Alexandria database"}, "values": {"magnetic_order": "ferromagnetic", "kind_of_order_is_decided_in_this_method": true, "net_moment_μB_per_formula_unit": 9.8, "magnetisation_T": 0.89, "site_moments_μB": {"Co": 2.04, "Ni1": 0.57, "Ni2": 0.82, "Ni3": 0.83, "Ni4": 0.69, "Zn": -0.04}, "spin_polarisation_at_fermi_level_percent": -59, "list_of_orders": [{"order": "parallel spins", "energy_meV_per_magnetic_atom": 0}, {"order": "parallel spins with another filling of the orbitals", "energy_meV_per_magnetic_atom": 6.1}, {"order": "spins opposed in none of the Ni2–Ni3 pairs at 2.47 Å, none of the Ni3–Ni3 pairs at 3.49 Å and all of the Co–Co pairs at 7.03 Å", "energy_meV_per_magnetic_atom": 16.6}]}, "ground_state": {"method": "r²SCAN", "program": "dft", "energy_above_hull_meV_per_atom": 12}, "notes_on_the_results": {"notes": ["By their coarse meshes of k-points, the list's energies can be several meV off.", "The polarisation is averaged over about 0.1 eV, and is negative since it favours the minority spin.", "This is the lowest state found from 25 collinear starts. The list's distances and energies, per Co or Ni atom, are from rougher runs with fewer k-points, on the structure relaxed from parallel spins. With the two compared states relaxed and with the full k-points, the best other state lies 17.1 meV per Co or Ni atom higher. The list leaves out further states, from +6.1 up."]}}